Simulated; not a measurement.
{"formula": "AcUPO2", "space_group": "Cmcm", "property": "band gap", "method": {"name": "HSE06, without phonons or spin–orbit coupling", "program": "dft", "known_error": "In our tests HSE06 left no gap in two magnets that are measured to have one of about 1 eV or more."}, "notes": ["The calculation keeps the crystal's symmetry, so it could miss a gap that needs orbitals or charges to order, or atoms to pair.", "The remaining notes are on the crystal's structure and ground state.", "A partly filled 5f shell has several states in r²SCAN, and a calculation can end in one that is up to 0.1 eV per atom above the lowest, with another gap and another ranking of the magnetic orders.", "The ground state's moments on uranium are the spins alone, without the orbital moments that spin–orbit coupling brings. The real moments on uranium, and their order, may be quite different, or they may vanish.", "r²SCAN puts the filled 5f levels of uranium too high and the empty ones too low, so the real gap may be much wider than r²SCAN's, as it was by 1.5 to 2 eV in our tests of three dioxides.", "The ground state's two gaps alone don't show whether spin–orbit coupling has inverted the bands.", "r²SCAN can choose the wrong magnetic order, or give one to a crystal that really has none."], "caution": "Some of these results are doubtful; see the notes after them.", "values": {"band_gap_eV": 0.0}, "structure": {"cell": {"a": 4.033, "b": 12.326, "c": 7.77}, "sites": [["Ac", "4c", 0, 0.268, 0.25], ["U", "4a", 0, 0, 0], ["P", "4c", 0, 0.5396, 0.25], ["O", "8f", 0, 0.1651, 0.5579]], "relaxed_in": "r²SCAN", "starting_structure": "a calculated one from the Alexandria database"}, "ground_state": {"method": "r²SCAN", "program": "dft", "energy_above_hull_meV_per_atom": 0, "band_gap_eV": 0.23, "band_gap_with_spin_orbit_eV": 0.37, "magnetic_order": "antiferromagnetic"}, "notes_on_the_results": {"notes": ["HSE06 closes the semilocal gap, though in our runs on magnetic salts it nearly always widened so narrow a gap, so its electrons may have settled in another state.", "The bands touch, cross or nearly do, so any gap is under 0.05 eV.", "The band edges aren't followed once the gap has closed, so how far the bands overlap or have crossed is unknown."]}, "run_times": {"this_property": ["HSE06 single point with band energies, 5 runs (20 atoms, 18 k-points, spin-polarised): from 7.5 min (bands at 4 k-points) to 17 min (bands at 9 k-points) on 32 vCPUs (Intel Xeon), summing to 57 min.", "PBEsol+U single point, 2 runs (20 atoms, 6 k-points, spin-polarised): 22 to 41 s each on 4 vCPUs (Intel Xeon).", "PBEsol+U search for the lowest filling of the orbitals (20 atoms, 6 k-points, spin-polarised, light settings): 38 s on 4 vCPUs (Intel Xeon).", "Together these used 30 vCPU-hours."]}}